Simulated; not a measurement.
{"formula": "Ti6Zn5Al", "space_group": "Cmmm", "property": "plasma frequency and Fermi velocity", "method": {"name": "r²SCAN", "program": "The DFT code and BoltzTraP2 26.3.1", "known_error": "In our tests on 28 metals, its plasma frequencies missed the measured ones by 13% in the median and were mostly too high, most of all in the magnets Fe and FeSn, at 1.7 and 2.6 times the measured."}, "notes": ["BoltzTraP2 interpolated the bands from 9255 irreducible k-points. The sums over the Fermi surface are at 300 K, without spin–orbit coupling. The plasma frequency is Drude's, unscreened. All electrons are taken to have one mean free path λ, which isn't calculated. Correlations that make electrons heavier are left out."], "structure": {"cell": {"a": 4.411, "b": 13.24, "c": 6.314}, "sites": [["Ti", "4k", 0, 0, 0.2453], ["Ti", "8n", 0, 0.3314, 0.2479], ["Zn", "2b", 0.5, 0, 0], ["Zn", "4i", 0, 0.1659, 0], ["Zn", "4j", 0, 0.1658, 0.5], ["Al", "2c", 0.5, 0, 0.5]], "relaxed_in": "r²SCAN", "starting_structure": "a calculated one from the Alexandria database"}, "values": {"plasma_frequency_eV": 2.45, "rms_fermi_velocity_1e5_m_per_s": 2.36, "resistivity_times_mean_free_path_1e-16_ohm_m2": 20.3, "lowest_plasma_frequency_eV": 2.42, "highest_plasma_frequency_eV": 2.48, "resistivity_times_mean_free_path_along_best_axis_1e-16_ohm_m2": 20.0, "resistivity_times_mean_free_path_along_worst_axis_1e-16_ohm_m2": 20.9}, "ground_state": {"method": "r²SCAN", "program": "dft", "energy_above_hull_meV_per_atom": 50, "magnetic_order": "none"}, "notes_on_the_results": {"notes": ["The plasma frequency is 2.48 eV along b, 2.45 along a and 2.42 along c, with a root mean square of 2.45. On their own k-mesh, these sums have 0.64 states per eV and atom at the Fermi level.", "The resistivity times λ is 20.0 × 10⁻¹⁶ Ω m² along a, 20.1 along b and 20.9 along c, with a harmonic mean of 20.3."]}, "run_times": {"this_property": ["r²SCAN single point with band energies, 16 runs (12 atoms, 270 k-points): from 11 s (bands at 192 k-points) to 52 s (bands at 1,851 k-points) on 16 vCPUs (AMD EPYC), summing to 8.0 min.", "BoltzTraP2, band interpolation and Boltzmann transport, 4 runs (12 atoms, 8 bands): from 3 s (83 irreducible k-points) to 9 s (1,222 irreducible k-points) on 4 vCPUs (AMD EPYC), summing to 21 s.", "BoltzTraP2, band interpolation and Boltzmann transport, 2 runs (12 atoms, 8 bands): 37 s (3,381 irreducible k-points) and 5.6 min (9,255 irreducible k-points) on 32 vCPUs (AMD EPYC).", "Together these used 5.5 vCPU-hours."]}}